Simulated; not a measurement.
{"formula": "InP", "space_group": "F-43m", "property": "relaxed structure and ground state", "method": {"name": "vdW-DF2", "program": "VASP 6.6.1", "in_general": "The crystal is relaxed with density functional theory in VASP, a plane-wave PAW code, using vdW-DF2, a nonlocal van der Waals functional, with spin. DFT starts from a learned potential's guess (PET-MAD or PET-OMat) where that lies near the starting structure, and from the starting structure too where the guess goes far. A few collinear magnetic orders are tried wherever a moment survives, and the relaxation keeps the starting symmetry unless such an order lowers it. All this is at 0 K, for perfectly ordered crystals, without zero-point energy, spin–orbit coupling or a Hubbard U. VASP gives the energies, forces and stresses, and our own optimiser moves the atoms and the cell, with the stress corrected for the finite cutoff."}, "structure": {"cell": {"a": 6.108}, "sites": [["In", "4a", 0, 0, 0], ["P", "4c", 0.25, 0.25, 0.25]], "relaxed_in": "vdW-DF2", "starting_structure": "a measured one from the Crystallography Open Database", "before_relaxation": {"space_group": "F-43m", "cell": {"a": 5.869}, "sites": [["In", "4a", 0, 0, 0], ["P", "4c", 0.25, 0.25, 0.25]]}}, "values": {"volume_Å3_per_atom": 28.48, "density_g_per_cm3": 4.25, "formation_energy_eV_per_atom": -0.242, "band_gap_eV": 0.0, "magnetic_order": "none"}, "measured": ["Measured at an unlisted temperature: a = 5.869 Å (Wyckoff, Crystal Structures, volume 1, 1963; COD 9008852). The relaxed volume is 12.7% larger."], "notes_on_the_results": {"notes": ["Relaxed InP: space group F-43m, 2 atoms in the primitive cell, 28.48 Å³ per atom, 4.25 g/cm³", "Neighbours: In has 4 P at 2.64 Å [InP₄ tetrahedron]. P has 4 In at 2.64 Å.", "Formation energy: −0.242 eV per atom, from tetragonal In (space group I4/mmm) and black P (space group Cmce; measured enthalpies start from red P or else from white P, which lies higher).", "Magnetism: no moments survive from a start with parallel spins.", "Band gap (vdW-DF2): none, or under 0.05 eV, as the valence and conduction bands touch or nearly do. The density of states at the Fermi level, averaged over about 0.1 eV, is under 0.02 per eV per atom."]}, "run_times": {"this_calculation": ["VASP, vdW-DF2 single point (2 atoms, 5×5×5 k-mesh, spin-polarised, light settings): 13 s on 16 vCPUs (AMD EPYC).", "The learned potential PET-OMat, finite-difference Hessian to precondition DFT's relaxation, 2 runs (2 atoms): 9 to 11 s each on 4 vCPUs (AMD EPYC).", "VASP, vdW-DF2 relaxation, 2 runs (2 atoms, 3 steps): 36 s (1,024 k-points) and 41 s (2,000 k-points) on 16 vCPUs (AMD EPYC).", "VASP, vdW-DF2 single point with band energies (2 atoms, 9×9×9 k-mesh, bands at 302 k-points): 42 s on 16 vCPUs (AMD EPYC).", "Together these used 37 vCPU-minutes."]}}